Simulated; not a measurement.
{"material": "amorphous SiO₂/largely crystalline HfO₂ with an oxide layer of 75% Nb and 25% B", "family": "dipole layers between amorphous silica and largely crystalline hafnia", "design": {"dopant": "Nb", "codopant": "B", "share": 25}, "added_cations_1e14_per_cm2": {"B": 1.81, "Nb": 5.44}, "method": "Learned potentials made this structure. NEP89 quenched the two films, and PET-MAD relaxed them, and then, with every mass set to 25 u, melted the middle of the stack at 5000 K, held it at 3200 K for 4.5 ps, cooled it to 1400 K in 9 ps and then to 100 K, and relaxed it. r²SCAN at 500 eV (PAW, Γ point, dipole correction) then relaxed it for up to 12 steps, towards 0.12 eV/Å. Atoms tagged 0 stayed where the potentials put them, and those tagged 2 moved as one body. The undoped stacks' and crystalline oxides' values were calculated beforehand in the DFT code, with the same PAW files. A threshold shift is the vacuum step of a blank, which is the same stack with a layer of HfO₂, less this stack's.", "check_against_measurements": "This method missed its check: for six elements, differences between mean shifts were 0.32 V off, where 0.25 was allowed and predicting no change gives 0.44. That supports a large change's direction, and not its size. The other quantities are unchecked. No measured shift was compared for B. No measured shift was compared for Nb.", "limits": "There is no silicon channel, gate metal or fixed charge, and the layer was put at the interface by hand. The potentials have no explicit long-range electrostatics. PET-MAD's energies favour large dipoles more than r²SCAN's do, so it probably exaggerates differences between layers. The slab's free faces can set its gap. The melt's height is fixed by an assumed volume for each oxide, which the added thickness mostly repeats.", "note": "This is one small glass. Its step scatters from glass to glass by 0.6 to 1.2 V, depending on the layer, so only the mean of many is a prediction. A state's shares are as the DFT code divides it among the atoms, and another division would give other shares.", "zero_of_the_shifts": "The blank only adds HfO₂ to HfO₂, which should shift nothing, yet its vacuum step lies 0.26 ± 0.05 V from that of the stack with no layer, for an unknown cause. So the zero of these shifts is unsure by about that much, and those from the blank were mostly more negative than the measured ones. This layer's mean shift is negative from the blank and positive from the stack with no layer, so the calculation doesn't show which way it moves a threshold.", "threshold_shift_of_all_cells_V": {"mean": -0.247, "standard_error": 0.063, "cells": 122, "mean_from_the_stack_with_no_layer": 0.011}, "r2SCAN": {"vacuum_step_hafnia_less_silica_eV": -1.286, "slab_gap_eV": 2.839, "highest_filled_state_shares": {"Si": 0.0, "O": 0.95, "Hf": 0.05, "Nb": 0.0, "B": 0.0}, "lowest_empty_state_shares": {"Si": 0.01, "O": 0.32, "Hf": 0.02, "Nb": 0.65, "B": 0.0}, "threshold_shift_V": -0.493, "largest_force_left_eV_per_angstrom": 0.03, "dopants": {"B": {"effective_coordination_number": 2.97, "oxygen_bond_angstrom": 1.384, "share_of_its_oxygens_on_Si": 0.0, "share_of_its_oxygens_on_Hf": 0.83}, "Nb": {"effective_coordination_number": 4.14, "oxygen_bond_angstrom": 1.887, "share_of_its_oxygens_on_Si": 0.33, "share_of_its_oxygens_on_Hf": 0.42}}, "Si_O_Si_bridges": 43, "oxygens_on_one_Si": 10, "O_O_bonds": 0}, "structure_from_the_learned_potentials": {"cell_angstrom": [10.5, 10.5, 30.0], "elements": "Si O O Si O O O O O O O O O O Si O O O O Si O Si O Si O O O Si O O Si O Si Si O O O O O Si O O Si Si Si Si Si O O O O O O Si Si O O O Si Si Si Si O O O O O O Si Si O O O O O Hf O O Hf Hf O O O Hf Hf O Hf O Hf O O Hf O O O O O O O O O O Hf Hf O Hf O Hf Hf Hf O O Hf O O O O O O O O Hf O O O O O O Hf O O Hf O Hf Hf O Hf O Hf Hf Hf O O O Nb O O O O O O O Nb O O O B Nb Nb O O O O O O Nb O B Nb O", "tags": "01100000110010110111111101010010011001101110101111100110110000110000011012222112121222122211122222122121112111112111221112112121122211112221212211111111111111111111111111", "positions_angstrom": [[5.218, 5.362, 8.214], [1.649, 7.912, 12.761], [9.039, 3.395, 9.493], [4.324, 3.213, 6.325], [1.137, 1.319, 6.141], [6.629, 0.207, 6.343], [0.399, 10.289, 8.295], [4.559, 6.758, 7.655], [3.127, 4.457, 10.077], [8.494, 1.403, 11.056], [2.836, 3.386, 5.683], [2.194, 7.564, 6.871], [0.857, 8.688, 10.373], [7.838, 1.337, 8.46], [1.84, 3.605, 9.537], [8.805, 5.989, 10.111], [4.456, 1.588, 6.454], [8.896, 8.726, 9.82], [3.796, 6.396, 11.853], [7.672, 0.956, 12.372], [5.374, 5.595, 9.786], [4.206, 9.953, 9.649], [2.692, 1.416, 12.942], [5.635, 2.784, 11.475], [0.028, 6.51, 5.722], [6.367, 6.299, 16.808], [10.154, 7.907, 7.876], [0.41, 8.506, 11.936], [5.563, 3.87, 5.449], [4.366, 4.037, 7.747], [2.853, 1.497, 11.325], [4.326, 9.26, 6.502], [7.028, 4.199, 6.151], [9.622, 4.866, 9.309], [9.634, 7.506, 12.015], [3.38, 8.829, 8.867], [7.637, 2.713, 6.359], [5.177, 9.279, 10.734], [2.979, 0.121, 10.484], [1.472, 2.885, 6.419], [0.438, 1.161, 14.429], [7.04, 7.503, 11.316], [6.213, 8.792, 11.828], [0.607, 7.782, 6.552], [9.881, 0.079, 13.962], [0.201, 0.11, 6.674], [8.569, 7.43, 10.785], [5.138, 4.236, 11.971], [6.348, 1.866, 12.598], [7.135, 6.647, 14.112], [5.466, 8.556, 13.281], [1.792, 2.91, 8.011], [9.182, 0.542, 6.362], [4.304, 5.175, 10.929], [7.988, 2.244, 9.774], [9.522, 5.233, 7.772], [6.573, 2.917, 10.167], [1.701, 2.392, 10.614], [10.381, 8.952, 9.108], [7.81, 1.194, 6.859], [5.103, 0.162, 6.895], [3.623, 8.076, 7.441], [0.682, 4.727, 9.698], [7.292, 9.918, 12.135], [5.194, 0.178, 8.503], [0.514, 9.245, 5.838], [6.644, 5.122, 7.446], [0.252, 3.848, 5.946], [9.777, 5.136, 6.185], [1.986, 8.541, 16.285], [8.588, 7.215, 16.967], [8.309, 4.967, 5.463], [3.788, 4.911, 20.7], [5.557, 8.528, 22.726], [5.558, 5.809, 22.542], [2.06, 7.064, 24.124], [2.059, 5.81, 22.542], [0.405, 4.984, 16.893], [9.076, 5.186, 20.154], [5.555, 1.808, 24.115], [4.112, 9.842, 20.828], [3.805, 0.515, 24.48], [2.254, 7.603, 19.741], [7.306, 9.646, 23.012], [0.307, 4.401, 23.03], [2.054, 3.283, 22.733], [0.747, 3.057, 17.747], [7.304, 2.956, 24.55], [9.054, 1.808, 24.118], [9.057, 3.287, 22.737], [8.529, 0.935, 13.722], [8.529, 9.378, 16.755], [7.34, 9.933, 20.897], [7.306, 8.21, 24.546], [2.05, 0.56, 22.529], [9.061, 5.815, 22.548], [9.054, 0.561, 22.529], [2.059, 8.53, 22.726], [10.393, 6.703, 19.739], [0.304, 2.955, 24.551], [5.555, 0.558, 22.528], [3.808, 4.084, 16.966], [3.807, 4.398, 23.022], [0.452, 8.593, 19.302], [0.293, 4.512, 20.984], [5.71, 5.763, 20.311], [3.808, 8.212, 24.545], [1.791, 5.754, 20.432], [3.75, 3.499, 19.048], [8.123, 2.488, 17.679], [7.589, 6.246, 18.924], [5.532, 4.529, 18.75], [5.558, 7.062, 24.125], [4.165, 0.827, 15.398], [0.573, 8.284, 17.184], [7.857, 4.033, 16.337], [7.304, 0.514, 24.485], [3.81, 5.767, 24.497], [1.891, 2.527, 16.048], [4.664, 2.249, 20.216], [9.356, 3.805, 18.756], [3.808, 9.647, 23.008], [7.314, 4.659, 20.942], [1.904, 10.113, 19.011], [7.308, 5.767, 24.502], [7.601, 1.588, 19.475], [9.058, 8.533, 22.734], [0.017, 9.592, 20.914], [9.029, 0.418, 20.36], [5.557, 3.282, 22.731], [0.315, 5.768, 24.505], [2.054, 1.808, 24.117], [2.001, 5.014, 13.569], [5.658, 0.605, 20.407], [3.796, 8.813, 19.128], [5.128, 10.359, 18.479], [0.309, 9.649, 23.01], [0.302, 0.514, 24.486], [9.06, 7.065, 24.13], [5.583, 0.465, 16.661], [7.306, 4.401, 23.027], [6.466, 9.032, 16.081], [3.805, 2.956, 24.546], [0.312, 8.211, 24.544], [5.564, 4.317, 16.666], [1.937, 4.449, 18.95], [9.845, 1.933, 16.986], [4.191, 6.759, 14.87], [5.822, 4.418, 14.829], [9.52, 5.853, 14.692], [8.201, 3.832, 13.177], [2.397, 1.913, 18.575], [2.297, 1.219, 14.841], [1.627, 7.19, 15.35], [3.324, 8.454, 17.147], [7.619, 0.63, 16.748], [7.482, 6.549, 17.61], [7.778, 4.793, 14.517], [5.821, 7.619, 14.874], [1.946, 9.872, 15.419], [0.324, 1.43, 19.468], [9.219, 9.634, 18.646], [5.936, 2.446, 17.148], [10.442, 9.903, 12.603], [5.126, 7.458, 19.591], [10.424, 6.484, 16.109], [4.312, 2.068, 10.964], [1.563, 0.936, 19.124], [2.758, 6.538, 13.468], [9.542, 9.443, 15.102]]}, "structure_after_r2SCAN": {"cell_angstrom": [10.5, 10.5, 30.0], "elements": "Si O O Si O O O O O O O O O O Si O O O O Si O Si O Si O O O Si O O Si O Si Si O O O O O Si O O Si Si Si Si Si O O O O O O Si Si O O O Si Si Si Si O O O O O O Si Si O O O O O Hf O O Hf Hf O O O Hf Hf O Hf O Hf O O Hf O O O O O O O O O O Hf Hf O Hf O Hf Hf Hf O O Hf O O O O O O O O Hf O O O O O O Hf O O Hf O Hf Hf O Hf O Hf Hf Hf O O O Nb O O O O O O O Nb O O O B Nb Nb O O O O O O Nb O B Nb O", "tags": "01100000110010110111111101010010011001101110101111100110110000110000011012222112121222122211122222122121112111112111221112112121122211112221212211111111111111111111111111", "positions_angstrom": [[5.218, 5.362, 8.214], [1.741, 7.8, 12.7], [9.172, 3.366, 9.48], [4.324, 3.213, 6.325], [1.137, 1.319, 6.141], [6.629, 0.207, 6.343], [0.399, 10.289, 8.295], [4.559, 6.758, 7.655], [3.178, 4.496, 10.064], [8.584, 1.348, 10.999], [2.836, 3.386, 5.683], [2.194, 7.564, 6.871], [0.899, 8.622, 10.321], [7.838, 1.337, 8.46], [1.895, 3.633, 9.52], [8.869, 5.982, 10.134], [4.456, 1.588, 6.454], [8.91, 8.74, 9.83], [3.962, 6.428, 11.82], [7.802, 0.946, 12.347], [5.45, 5.569, 9.777], [4.234, 9.938, 9.648], [2.936, 1.503, 12.891], [5.742, 2.775, 11.446], [0.028, 6.51, 5.722], [6.699, 6.339, 16.702], [10.154, 7.907, 7.876], [0.519, 8.46, 11.901], [5.563, 3.87, 5.449], [4.366, 4.037, 7.747], [2.992, 1.527, 11.271], [4.326, 9.26, 6.502], [7.028, 4.199, 6.151], [9.681, 4.87, 9.305], [9.683, 7.538, 12.019], [3.38, 8.829, 8.867], [7.637, 2.713, 6.359], [5.234, 9.295, 10.733], [3.022, 0.112, 10.5], [1.472, 2.885, 6.419], [0.69, 1.196, 14.34], [7.088, 7.509, 11.308], [6.269, 8.801, 11.828], [0.607, 7.782, 6.552], [10.121, 0.119, 13.885], [0.201, 0.11, 6.674], [8.619, 7.433, 10.792], [5.159, 4.186, 11.962], [6.494, 1.889, 12.576], [7.393, 6.697, 14.03], [5.544, 8.527, 13.282], [1.792, 2.91, 8.011], [9.182, 0.542, 6.362], [4.38, 5.164, 10.915], [8.083, 2.246, 9.754], [9.522, 5.233, 7.772], [6.719, 2.989, 10.185], [1.82, 2.425, 10.607], [10.381, 8.952, 9.108], [7.81, 1.194, 6.859], [5.103, 0.162, 6.895], [3.623, 8.076, 7.441], [0.748, 4.766, 9.682], [7.35, 9.918, 12.178], [5.194, 0.178, 8.503], [0.514, 9.245, 5.838], [6.644, 5.122, 7.446], [0.252, 3.848, 5.946], [9.777, 5.136, 6.185], [2.324, 8.593, 16.195], [8.923, 7.243, 16.872], [8.309, 4.967, 5.463], [4.178, 4.94, 20.577], [5.961, 8.574, 22.604], [5.962, 5.854, 22.42], [2.464, 7.109, 24.002], [2.463, 5.855, 22.42], [0.695, 5.051, 16.828], [9.467, 5.23, 20.056], [5.959, 1.854, 23.993], [4.504, 9.868, 20.712], [4.209, 0.56, 24.358], [2.629, 7.644, 19.623], [7.71, 9.691, 22.89], [0.711, 4.446, 22.907], [2.458, 3.329, 22.611], [1.072, 3.087, 17.669], [7.708, 3.001, 24.427], [9.458, 1.854, 23.996], [9.461, 3.332, 22.615], [8.74, 0.937, 13.647], [8.801, 9.417, 16.679], [7.735, 9.965, 20.779], [7.71, 8.255, 24.424], [2.454, 0.605, 22.406], [9.465, 5.86, 22.426], [9.458, 0.607, 22.407], [2.463, 8.576, 22.603], [10.77, 6.751, 19.646], [0.708, 3.0, 24.429], [5.959, 0.603, 22.406], [4.138, 4.09, 16.857], [4.211, 4.444, 22.9], [0.818, 8.63, 19.195], [0.685, 4.55, 20.86], [6.096, 5.784, 20.176], [4.212, 8.257, 24.422], [2.182, 5.791, 20.309], [4.12, 3.524, 18.938], [8.442, 2.544, 17.57], [7.934, 6.27, 18.81], [5.898, 4.553, 18.61], [5.962, 7.107, 24.002], [4.416, 0.893, 15.349], [0.935, 8.32, 17.1], [8.172, 4.103, 16.243], [7.708, 0.559, 24.363], [4.214, 5.812, 24.375], [2.159, 2.599, 15.952], [5.052, 2.281, 20.096], [9.693, 3.833, 18.671], [4.212, 9.692, 22.886], [7.704, 4.701, 20.826], [2.284, 10.141, 18.87], [7.712, 5.812, 24.38], [7.966, 1.634, 19.379], [9.462, 8.578, 22.612], [0.409, 9.652, 20.793], [9.404, 0.456, 20.24], [5.961, 3.328, 22.608], [0.719, 5.813, 24.383], [2.458, 1.854, 23.994], [2.235, 4.999, 13.56], [6.051, 0.64, 20.288], [4.176, 8.844, 19.023], [5.503, 10.389, 18.372], [0.713, 9.694, 22.888], [0.706, 0.559, 24.363], [9.464, 7.11, 24.008], [5.885, 0.492, 16.543], [7.71, 4.446, 22.905], [6.748, 9.056, 15.992], [4.209, 3.001, 24.424], [0.716, 8.256, 24.422], [5.88, 4.34, 16.529], [2.31, 4.49, 18.828], [10.155, 1.999, 16.877], [4.47, 6.642, 14.832], [6.164, 4.442, 14.698], [9.84, 5.901, 14.592], [8.488, 3.843, 13.083], [2.779, 1.945, 18.448], [2.557, 1.272, 14.768], [1.96, 7.238, 15.277], [3.695, 8.503, 17.014], [7.931, 0.668, 16.668], [7.82, 6.569, 17.496], [8.108, 4.843, 14.406], [6.053, 7.591, 14.844], [2.238, 9.91, 15.316], [0.703, 1.46, 19.318], [9.57, 9.667, 18.54], [6.261, 2.47, 17.013], [10.65, 9.902, 12.536], [5.5, 7.481, 19.458], [10.738, 6.536, 16.014], [4.472, 2.017, 10.844], [1.947, 0.962, 18.978], [2.966, 6.53, 13.453], [9.825, 9.488, 15.046]]}, "run_times": ["melt and quench of 2 cells with the learned potential PET-MAD, 64 runs (170 atoms): 2,084 to 5,626 s each on 4 vCPUs (AMD EPYC, Intel Xeon).", "r²SCAN relaxation, 126 runs (170 atoms): 123 to 1,141 s each on 16 vCPUs (AMD EPYC, Intel Xeon).", "HSE06 single point, 4 runs (170 atoms): 560 to 1,243 s each on 16 vCPUs (Intel Xeon)."]}